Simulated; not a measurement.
{"film": "amorphous InGaZnO₄", "defect": "one added H", "method": "Plane-wave PAW DFT in VASP 6.6.1, with the potentials In_d, Ga_d_GW, Zn, O and H, at 450 eV, in a periodic amorphous cell of about 72 metal atoms, made self-consistent at the one k-point (¼, ¼, ¼). Each run begins with a rough one in PBEsol, which in a charged cell gives a BRMIX warning, as it starts from neutral atoms. Every run is a single point at a structure that r²SCAN relaxed in our DFT code, in a cell that a learned potential had quenched. A defect's structure is a minimum from a search about one site. It needn't be the lowest there, nor its charge the stable one. The cell has one defect for about 100 O, and a uniform background cancels any charge. Its O are matched to the perfect film's by the least movement, which also names any vacant site, and a distance from the defect is from the nearest of that site and its H. r²SCAN and LAK are meta-GGAs, and HSE06 is a screened hybrid. A hyperfine coupling, as ESR or ENDOR sees it, is between the cell's one unpaired electron and a nucleus, with the atoms at rest, scalar relativity and no spin–orbit coupling. It has an isotropic (Fermi contact) part and a dipolar one, and its principal values include both. The core's polarisation is included for O, and left out for the metals. The nuclear g-factors are 5.586 for ¹H, −0.758 for ¹⁷O, 1.231 for ¹¹⁵In, 1.344 for ⁶⁹Ga and 0.350 for ⁶⁷Zn, from PySCF's table. An atom's spin is that within its own sphere, so the atoms' spins add up to less than one, and H's small sphere holds only about 37% of a neutral H atom's. The spread is the share of the atoms over which the spin lies, by the participation ratio of their spins' sizes. The pattern's standard deviation is that in field of all the ESR lines together, resolved splittings included, from the couplings of all the cell's In, Ga and H, taken as those isotopes, over all directions, at a g of 2 and in a much greater field. It isn't one line's width, and where one nucleus gives most of it, ESR may see separate lines. In, Ga and Zn count as bonded to O within 2.65, 2.35 and 2.5 Å, and to H within 2.45, 2.2 and 2.25, and H to O within 1.3.", "film's_making": "The film is modelled by 8 cubic, periodic and stoichiometric cells of 168 atoms, with no surface and no hydrogen of their own. A learned potential cooled each from a melt, at 10 K/ps from 1,900 to 700 K, at no pressure. r²SCAN relaxed the cells to zero pressure, though a cube keeps a shear stress of about 1 GPa, and aged them: it put a vacancy (neutral, and +2) or a proton at each O, or a hydride beside each metal atom, relaxed, undid that and relaxed again, and kept any form that was over 0.04 eV lower with no O–O or metal–metal bond. A wider search can still find lower ones. A sputtered or ALD film isn't made so, and its structure may differ.", "known_errors": "Such a form is almost never the stable one, and many sites have none. Of about 2,100, 99% lay over the mean of the two neighbouring charges in HSE06, and a neutral H atom by 1.7 to 3.2 eV. In eight small radicals in r²SCAN, each element's largest principal values were on average within 3% of those of PySCF with all electrons. In another, whose spin lies in a p orbital of O, r²SCAN's isotropic part there was 50% too large, and HSE06's 4%. At a Zn with spin in its d shell, the core's term that is left out can exceed the isotropic coupling. In six defects' cells in r²SCAN, four k-points moved the largest isotropic coupling by at most 3%, though in three the gap closed, so a larger cell, which wasn't tried, might not hold the electron so. LAK's and HSE06's values are at r²SCAN's structure, and would differ at their own. No second code has repeated a film.", "lab_check": "Against the largest principal values at ten nuclei, of interstitial Zn in ZnSe, H in CaF₂, muonium in MgO and the radicals ZnH, GaO and InO, HSE06's median miss was 5%, with eight within 30%, which passes our bars of 15% and three quarters. r²SCAN's was 5%, and LAK's 6%. But the only Ga and In among them, in GaO and InO, were 46 and 68% too small in HSE06, 30 and 44% in r²SCAN, and 10 and 12% in LAK. We found no measured coupling of a vacancy, or in a film.", "series": "Hyperfine couplings: added H atoms in amorphous InGaZnO₄", "cell": {"name": "cell 3, site 119", "atoms_with_no_defect": "In24 Ga24 Zn24 O96", "side_Å": 12.92, "film's_density_g/cm³": 5.84}, "charge": "0", "hydrogen_is": "H on metal", "electrons": "one fewer than O²⁻, OH⁻, H⁻ and H₂ need, as with a neutral H atom or a hole on O", "spin's_spread": {"r²SCAN": 0.036, "LAK": 0.037, "HSE06": 0.032}, "atom_with_the_most_spin_in_its_sphere": {"r²SCAN": "H 168", "LAK": "H 168", "HSE06": "H 168"}, "nuclei,_which_are_any_H_and_the_atoms_with_the_most_spin_or_contact_density": [{"nucleus": "¹H of atom 168", "neighbours_(and_how_many_O_each_metal_has)": "Zn at 1.71 Å (3 O), Zn at 2.00 Å (5 O); nearest O at 2.22 and 2.42 Å", "spin_in_s,_p_and_d": {"r²SCAN": "0.229 0.001 0.000", "LAK": "0.229 0.001 0.000", "HSE06": "0.255 0.000 0.000"}, "isotropic_coupling_MHz": {"HSE06": 969}, "principal_values_MHz": {"HSE06": [965, 969, 974]}}, {"nucleus": "¹⁷O of atom 150", "neighbours_(and_how_many_O_each_metal_has)": "Ga at 1.84 Å (4 O), Zn at 1.92 Å (3 O), Zn at 1.94 Å (5 O)", "from_the_defect_Å": 2.42, "in_the_perfect_film": "Ga at 1.83 Å (4 O), Zn at 1.89 Å (3 O), Zn at 1.92 Å (5 O)", "moved_from_there_Å": 0.15, "spin_in_s,_p_and_d": {"r²SCAN": "0.004 0.131 0.000", "LAK": "0.005 0.137 0.000", "HSE06": "0.004 0.130 0.000"}, "isotropic_coupling_MHz": {"HSE06": -27.3}, "principal_values_MHz": {"HSE06": [-1.6, -2.0, -78.2]}}, {"nucleus": "¹⁷O of atom 149", "neighbours_(and_how_many_O_each_metal_has)": "Zn at 1.90 Å (3 O), In at 2.08 Å (5 O), In at 2.12 Å (6 O)", "from_the_defect_Å": 2.55, "moved_from_there_Å": 0.08, "spin_in_s,_p_and_d": {"r²SCAN": "0.003 0.098 0.000", "LAK": "0.003 0.102 0.000", "HSE06": "0.003 0.092 0.000"}, "isotropic_coupling_MHz": {"HSE06": -19.0}, "principal_values_MHz": {"HSE06": [-1.3, -1.4, -54.3]}}, {"nucleus": "⁶⁷Zn of atom 49", "neighbours": "O at 1.90, 1.90 and 1.92 Å; H at 1.71 Å; nearest metal Ga at 3.12 Å", "from_the_defect_Å": 1.71, "in_the_perfect_film": "O at 1.88, 1.89 and 1.89 Å; nearest metal Ga at 3.07 Å", "moved_from_there_Å": 0.37, "spin_in_s,_p_and_d": {"r²SCAN": "-0.008 0.019 0.068", "LAK": "-0.010 0.016 0.073", "HSE06": "-0.008 0.022 0.060"}, "isotropic_coupling_MHz": {"HSE06": -43.5}, "principal_values_MHz": {"HSE06": [-22.3, -48.8, -59.3]}}, {"nucleus": "⁶⁷Zn of atom 71", "from_the_defect_Å": 2.0, "in_the_perfect_film": "O at 1.96, 2.03, 2.05, 2.14 and 2.30 Å; nearest metal Zn at 2.68 Å", "moved_from_there_Å": 0.07, "spin_in_s,_p_and_d": {"r²SCAN": "-0.004 0.002 0.025", "LAK": "-0.004 0.001 0.025", "HSE06": "-0.004 0.002 0.020"}, "isotropic_coupling_MHz": {"HSE06": -19.6}, "principal_values_MHz": {"HSE06": [-12.6, -22.9, -23.4]}}, {"nucleus": "¹¹⁵In of atom 6", "from_the_defect_Å": 3.88, "moved_from_there_Å": 0.04, "spin_in_s,_p_and_d": {"r²SCAN": "-0.001 -0.001 0.000", "LAK": "-0.001 -0.001 0.000", "HSE06": "-0.001 -0.001 0.000"}, "isotropic_coupling_MHz": {"HSE06": -28.9}, "principal_values_MHz": {"HSE06": [-28.0, -29.0, -29.7]}}, {"nucleus": "¹¹⁵In of atom 19", "neighbours": "O at 2.12, 2.13, 2.15, 2.19, 2.29 and 2.37 Å; nearest metal Ga at 3.08 Å", "from_the_defect_Å": 3.29, "in_the_perfect_film": "O at 2.10, 2.12, 2.15, 2.19, 2.29 and 2.38 Å; nearest metal Ga at 3.09 Å", "moved_from_there_Å": 0.01, "spin_in_s,_p_and_d": {"r²SCAN": "-0.001 -0.001 0.000", "LAK": "-0.001 -0.001 0.000", "HSE06": "-0.001 -0.001 0.000"}, "isotropic_coupling_MHz": {"HSE06": -24.6}, "principal_values_MHz": {"HSE06": [-23.6, -24.6, -25.6]}}], "ESR_pattern's_standard_deviation_mT": {"whole": {"r²SCAN": 16.5, "LAK": 16.7, "HSE06": 17.9}, "without_the_nucleus_that_adds_most": {"r²SCAN": 4.7, "LAK": 5.6, "HSE06": 4.4}}, "run_times": ["r²SCAN single point with spin, and hyperfine couplings, in VASP (169 atoms): 2,156 s on 16 vCPUs (Intel Xeon).", "LAK single point with spin, and hyperfine couplings, in VASP (169 atoms): 2,950 s on 16 vCPUs (AMD EPYC).", "HSE06 single point with spin, and hyperfine couplings, in VASP (169 atoms): 3,943 s on 32 vCPUs (Intel Xeon)."]}